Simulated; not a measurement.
{"formula": "Ca2MnIr2", "space_group": "C2/c", "property": "relaxed structure and formation energy", "method": {"name": "r²SCAN", "program": "our DFT code", "known_error": "On magnetic metals in our tests, it missed measured formation enthalpies by 0.08 eV per atom and volumes by 2% on average. Its competing phases and elements may have used any of our builds. Put on one zero, their energies agreed within 0.13 meV per atom in nine of ten, but about one magnetic run in fifty ended in another state."}, "notes": ["A learned potential took the relaxation's first steps, and DFT finished it. No distortion of lower symmetry was looked for, except any that an order of spins or orbitals brings, so the crystal may be unstable against one.", "The values with spin–orbit coupling rest on a further run, with no atom moved and the spins started along c. All the others leave it out. In our tests on six compounds, our DFT code and VASP differed by 0.01 eV per atom on average in the coupling's effect on the formation energy.", "The hull is built from a list of measured and predicted phases of these elements, in the same method. Most of those were relaxed by a learned potential and then loosely by DFT, which in a few left the potential's cell as it was.", "In our tests the cohesive energies of 22 transition metals missed by 0.4 eV per atom on average, and a compound carries its elements' errors in proportion.", "The states at the Fermi level are averaged over about 0.1 eV.", "The formation energy is relative to fcc Ca, antiferromagnetic δ-Mn (lower in r²SCAN than its usual form) and fcc Ir.", "Our list of phases has no other structure of this formula, so none was compared.", "r²SCAN can give a metal moments that are too large, or that the real one lacks, and can choose the wrong order."], "values": {"formation_energy_eV_per_atom": -0.441, "energy_above_hull_meV_per_atom": 0, "cohesive_energy_eV_per_atom": 4.77, "band_gap_eV": 0.0, "states_at_fermi_level_per_eV_per_atom": 0.7, "unenhanced_sommerfeld_coefficient_mJ_per_K2_per_mol_of_atoms": 1.64, "density_g_per_cm3": 8.26, "volume_Å3_per_atom": 20.88, "magnetic_order": "ferrimagnetic", "kind_of_order_is_decided_in_this_method": true, "net_moment_μB_per_formula_unit": 0.29, "formation_energy_with_spin_orbit_eV_per_atom": -0.428, "band_gap_with_spin_orbit_eV": 0.0, "states_at_fermi_level_with_spin_orbit_per_eV_per_atom": 0.66, "dimensions_of_bonding": 3, "is_polar": false, "nearest_neighbours_Å": {"Mn–Ir": 2.5, "Ca–Ir": 3.01}, "neighbours": {"Ca": "6 Ir at 3.01 to 3.11 Å, 4 Mn at 3.17 to 3.57 Å and 5 Ca at 3.54 to 3.63 Å", "Mn": "4 Ir (2 at 2.50 and 2 at 2.53 Å) and 8 Ca at 3.17 to 3.57 Å", "Ir": "2 Mn at 2.50 and 2.53 Å, 2 Ir at 2.56 and 3.03 Å and 6 Ca at 3.01 to 3.11 Å"}, "lowest_mixture_of_other_formulas": [{"formula": "Ca2MnIr3", "space_group": "R-3m", "share_of_atoms": 0.6, "formation_energy_eV_per_atom": -0.498, "structure_is_from": "Alexandria"}, {"formula": "Ca3Ir", "space_group": "Pnma", "share_of_atoms": 0.267, "formation_energy_eV_per_atom": -0.327, "structure_is_from": "Alexandria"}, {"formula": "Mn3Ir", "space_group": "Pm-3m", "share_of_atoms": 0.133, "formation_energy_eV_per_atom": -0.363, "structure_is_by_analogy": true}], "energy_above_that_mixture_meV_per_atom": -6}, "structure": {"cell": {"a": 9.603, "b": 5.714, "c": 7.775, "beta": 101.87}, "sites": [["Ca", "8f", 0.1493, 0.1335, 0.1471], ["Mn", "4e", 0, 0.5915, 0.25], ["Ir", "8f", 0.1336, 0.3576, 0.5032]], "relaxed_in": "r²SCAN", "before_relaxation": {"source": "a calculated one from the Alexandria database", "space_group": "C2/c", "cell": {"a": 9.629, "b": 5.74, "c": 7.808, "beta": 101.71}, "sites": [["Ca", "8f", 0.1481, 0.1344, 0.1461], ["Mn", "4e", 0, 0.5946, 0.25], ["Ir", "8f", 0.1345, 0.3618, 0.5025]]}}, "run_times": {"relaxation_and_ground_state": ["The learned potential PET-OMat, first guess at the structure, which DFT may not use (10 atoms): 8 s on 4 vCPUs (Intel Xeon).", "Our DFT code, r²SCAN single point (10 atoms, 48 k-points, spin-polarised): 20 s on 4 vCPUs (Intel Xeon).", "Our DFT code, r²SCAN single point, 16 runs (spin-polarised): from 7 s (10 atoms, 240 k-points, light settings) to 2.9 min (20 atoms, 240 k-points) on 16 vCPUs, summing to 10 min.", "Our DFT code, r²SCAN relaxation, 4 runs (spin-polarised): from 17 s (10 atoms, 192 k-points, 7 steps) to 1.9 min (20 atoms, 105 k-points, 6 steps) on 16 vCPUs, summing to 3.7 min.", "Our DFT code, r²SCAN single point with band energies (10 atoms, 480 k-points, bands at 297 k-points, spin-polarised): 55 s on 16 vCPUs (AMD EPYC).", "Our DFT code, r²SCAN single point with density of states (10 atoms, 90 k-points, 720-point k-mesh for the density of states, spin-polarised): 56 s on 16 vCPUs (Intel Xeon).", "Our DFT code, r²SCAN+SOC single point with density of states (10 atoms, 90 k-points, 720-point k-mesh for the density of states): 4.3 min on 16 vCPUs (Intel Xeon).", "Together these used 5.4 vCPU-hours."]}}